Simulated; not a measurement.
{"material": "amorphous SiO₂/largely crystalline HfO₂ with an oxide layer of 75% Zr and 25% Sc", "family": "dipole layers between amorphous silica and largely crystalline hafnia", "design": {"dopant": "Zr", "codopant": "Sc", "share": 25}, "added_cations_1e14_per_cm2": {"Sc": 1.81, "Zr": 5.44}, "method": "Learned potentials made this structure. NEP89 quenched the two films, and PET-MAD relaxed them, and then, with every mass set to 25 u, melted the middle of the stack at 5000 K, held it at 3200 K for 4.5 ps, cooled it to 1400 K in 9 ps and then to 100 K, and relaxed it. r²SCAN at 500 eV (PAW, Γ point, dipole correction) then relaxed it for up to 12 steps, towards 0.12 eV/Å. Atoms tagged 0 stayed where the potentials put them, and those tagged 2 moved as one body. The undoped stacks' and crystalline oxides' values were calculated beforehand in the DFT code, with the same PAW files. A threshold shift is the vacuum step of a blank, which is the same stack with a layer of HfO₂, less this stack's.", "check_against_measurements": "This method missed its check: for six elements, differences between mean shifts were 0.32 V off, where 0.25 was allowed and predicting no change gives 0.44. That supports a large change's direction, and not its size. The other quantities are unchecked. Measured with Sc alone, in other stacks: −0.05 V for a whole film of its oxide, with fixed charge taken out (Adachi et al., ECS Transactions 11(4), 157, 2007). No measured shift was compared for Zr.", "limits": "There is no silicon channel, gate metal or fixed charge, and the layer was put at the interface by hand. The potentials have no explicit long-range electrostatics. PET-MAD's energies favour large dipoles more than r²SCAN's do, so it probably exaggerates differences between layers. The slab's free faces can set its gap. The melt's height is fixed by an assumed volume for each oxide, which the added thickness mostly repeats.", "note": "This is one small glass. Its step scatters from glass to glass by 0.6 to 1.2 V, depending on the layer, so only the mean of many is a prediction. A state's shares are as the DFT code divides it among the atoms, and another division would give other shares.", "zero_of_the_shifts": "The blank only adds HfO₂ to HfO₂, which should shift nothing, yet its vacuum step lies 0.26 ± 0.05 V from that of the stack with no layer, for an unknown cause. So the zero of these shifts is unsure by about that much, and those from the blank were mostly more negative than the measured ones. This layer's mean shift is negative from the blank and positive from the stack with no layer, so the calculation doesn't show which way it moves a threshold.", "threshold_shift_of_all_cells_V": {"mean": -0.095, "standard_error": 0.066, "cells": 127, "mean_from_the_stack_with_no_layer": 0.167}, "r2SCAN": {"vacuum_step_hafnia_less_silica_eV": -1.518, "slab_gap_eV": 3.997, "highest_filled_state_shares": {"O": 0.95, "Si": 0.0, "Hf": 0.05, "Zr": 0.0, "Sc": 0.0}, "lowest_empty_state_shares": {"O": 0.35, "Si": 0.0, "Hf": 0.25, "Zr": 0.38, "Sc": 0.02}, "threshold_shift_V": -0.388, "largest_force_left_eV_per_angstrom": 0.108, "dopants": {"Sc": {"effective_coordination_number": 5.2, "oxygen_bond_angstrom": 2.082, "share_of_its_oxygens_on_Si": 0.45, "share_of_its_oxygens_on_Hf": 0.36}, "Zr": {"effective_coordination_number": 4.68, "oxygen_bond_angstrom": 2.064, "share_of_its_oxygens_on_Si": 0.38, "share_of_its_oxygens_on_Hf": 0.46}}, "Si_O_Si_bridges": 42, "oxygens_on_one_Si": 12, "O_O_bonds": 0}, "structure_from_the_learned_potentials": {"cell_angstrom": [10.5, 10.5, 29.0], "elements": "O O O O O Si O Si O O O O Si O Si O Si O Si O O O O Si O Si Si Si O Si O O O Si O Si Si O Si Si O O Si O O Si O Si O O O O O O O Si Si O O O O Si O O O O O O Si O O Si O Hf O O O O Hf Hf O O Hf O O Hf O O Hf O Hf O O O O O Hf O Hf O O O O O O O Hf O O O Hf Hf Hf O O Hf O Hf Hf O O O Hf Hf Hf O O O O O O Hf Hf Hf O O Hf O O O O O O Hf O O Zr O O O O Zr O O Zr O O Zr O Sc O Zr Sc O O Zr O", "tags": "00010111010101100110000000010110111000000010110111001100010111111011110112222121121122112121222212112222122121122112121222111122211211121111121211111111111111111111111", "positions_angstrom": [[1.98, 3.914, 7.843], [7.871, 2.614, 7.961], [5.545, 5.747, 6.465], [4.353, 6.832, 8.843], [4.013, 0.08, 5.885], [2.909, 1.258, 11.956], [8.957, 5.816, 16.514], [1.892, 5.329, 11.026], [9.98, 6.447, 5.083], [5.419, 8.798, 14.385], [4.756, 4.007, 8.232], [9.475, 6.56, 13.699], [0.583, 4.335, 8.572], [5.473, 8.625, 10.509], [4.132, 9.159, 11.272], [0.914, 9.46, 8.822], [7.845, 2.907, 6.346], [1.973, 4.434, 12.383], [2.156, 10.363, 9.405], [8.814, 4.104, 5.825], [8.344, 1.584, 5.51], [6.611, 7.559, 8.142], [1.002, 4.284, 5.429], [5.262, 9.753, 6.501], [1.362, 9.98, 6.309], [8.335, 0.04, 6.033], [10.143, 5.045, 5.924], [7.857, 1.966, 12.042], [5.351, 8.254, 5.877], [7.959, 4.573, 16.136], [9.187, 2.295, 12.976], [2.798, 0.661, 8.136], [1.626, 6.854, 11.444], [8.043, 5.899, 13.557], [2.023, 1.231, 13.313], [9.176, 7.733, 5.722], [5.084, 4.227, 6.663], [10.095, 8.07, 7.018], [2.203, 3.553, 6.255], [0.196, 9.522, 7.374], [6.27, 3.27, 6.095], [4.989, 9.603, 8.088], [3.47, 3.966, 12.897], [9.394, 0.018, 7.288], [8.447, 1.716, 10.495], [4.555, 5.257, 9.333], [2.123, 1.965, 5.95], [2.017, 7.722, 12.74], [6.98, 0.877, 12.847], [5.858, 5.214, 10.273], [6.756, 10.362, 6.372], [8.835, 9.25, 5.104], [3.645, 8.088, 12.427], [4.108, 0.112, 11.969], [10.26, 2.956, 8.745], [2.582, 0.539, 6.537], [6.294, 7.138, 6.595], [3.059, 9.183, 10.06], [7.734, 7.048, 5.914], [4.454, 5.241, 12.92], [8.289, 4.266, 9.891], [7.157, 4.61, 10.99], [7.744, 5.705, 11.998], [2.185, 6.896, 14.127], [2.009, 0.966, 10.61], [10.331, 5.324, 7.526], [3.249, 4.99, 10.221], [0.696, 4.974, 10.027], [8.734, 2.815, 9.305], [4.352, 5.99, 15.898], [3.7, 4.014, 5.847], [5.314, 8.185, 8.93], [7.044, 1.94, 18.29], [1.883, 7.36, 22.389], [5.381, 0.677, 23.917], [0.133, 0.99, 22.091], [5.38, 3.484, 23.855], [2.037, 4.752, 20.179], [8.884, 2.11, 22.384], [5.394, 0.799, 17.612], [7.264, 0.109, 16.554], [1.881, 0.677, 23.912], [3.736, 3.546, 19.761], [8.557, 9.572, 14.186], [5.384, 8.737, 23.863], [5.384, 7.361, 22.394], [3.572, 7.454, 18.238], [8.764, 10.021, 19.067], [3.634, 10.026, 23.488], [0.274, 7.585, 18.383], [0.134, 10.028, 23.487], [8.627, 3.096, 16.447], [3.632, 0.992, 22.097], [8.883, 5.925, 23.914], [5.378, 5.924, 23.917], [7.137, 8.769, 21.912], [1.958, 1.111, 18.379], [0.132, 6.244, 22.095], [8.805, 1.034, 17.575], [5.334, 7.69, 20.303], [1.881, 5.924, 23.91], [3.632, 6.244, 22.094], [1.879, 3.484, 23.85], [7.132, 6.245, 22.102], [8.872, 2.385, 20.309], [3.626, 3.514, 21.9], [0.13, 4.773, 23.479], [3.371, 4.739, 17.987], [0.132, 8.764, 21.909], [0.028, 2.019, 18.34], [0.095, 3.48, 19.775], [3.629, 4.774, 23.481], [5.381, 2.11, 22.388], [8.458, 4.803, 19.534], [5.474, 4.738, 19.384], [7.134, 10.027, 23.493], [5.369, 2.384, 20.387], [1.881, 2.109, 22.381], [7.064, 8.658, 19.738], [1.886, 8.735, 23.858], [8.881, 3.486, 23.853], [0.128, 3.515, 21.896], [1.887, 6.153, 18.801], [5.254, 6.002, 17.81], [0.133, 9.115, 19.701], [3.336, 10.032, 17.816], [7.131, 3.518, 21.902], [7.133, 0.995, 22.103], [8.884, 8.736, 23.866], [0.694, 4.304, 15.124], [1.928, 10.15, 19.971], [7.131, 4.775, 23.486], [7.08, 3.341, 19.807], [3.668, 8.916, 19.703], [8.914, 7.658, 20.202], [8.887, 0.678, 23.914], [9.044, 6.345, 18.496], [1.89, 2.308, 20.1], [1.952, 7.63, 20.257], [0.143, 8.331, 15.68], [5.589, 9.922, 19.115], [3.641, 8.768, 21.907], [6.749, 6.529, 14.257], [8.884, 7.363, 22.394], [6.884, 3.265, 11.854], [3.776, 2.648, 11.981], [1.854, 8.684, 16.784], [0.66, 10.029, 17.819], [4.937, 0.896, 15.65], [6.559, 4.768, 16.862], [1.024, 8.971, 12.87], [2.579, 4.439, 16.056], [0.189, 5.014, 18.48], [2.18, 2.415, 16.566], [6.705, 10.25, 14.523], [1.73, 6.325, 16.661], [2.043, 10.036, 15.401], [10.485, 9.819, 14.38], [3.924, 2.001, 18.389], [3.032, 1.321, 15.086], [3.397, 3.45, 14.465], [9.833, 2.85, 14.753], [0.278, 6.374, 15.116], [9.949, 1.043, 15.616], [7.032, 7.192, 18.288], [4.803, 6.863, 14.129], [8.157, 4.439, 14.477]]}, "structure_after_r2SCAN": {"cell_angstrom": [10.5, 10.5, 29.0], "elements": "O O O O O Si O Si O O O O Si O Si O Si O Si O O O O Si O Si Si Si O Si O O O Si O Si Si O Si Si O O Si O O Si O Si O O O O O O O Si Si O O O O Si O O O O O O Si O O Si O Hf O O O O Hf Hf O O Hf O O Hf O O Hf O Hf O O O O O Hf O Hf O O O O O O O Hf O O O Hf Hf Hf O O Hf O Hf Hf O O O Hf Hf Hf O O O O O O Hf Hf Hf O O Hf O O O O O O Hf O O Zr O O O O Zr O O Zr O O Zr O Sc O Zr Sc O O Zr O", "tags": "00010111010101100110000000010110111000000010110111001100010111111011110112222121121122112121222212112222122121122112121222111122211211121111121211111111111111111111111", "positions_angstrom": [[1.98, 3.914, 7.843], [7.871, 2.614, 7.961], [5.545, 5.747, 6.465], [4.373, 6.858, 8.889], [4.013, 0.08, 5.885], [2.878, 1.339, 11.9], [9.303, 5.946, 16.366], [1.962, 5.357, 10.975], [9.98, 6.447, 5.083], [5.672, 8.852, 14.328], [4.756, 4.007, 8.232], [9.752, 6.705, 13.557], [0.583, 4.335, 8.572], [5.558, 8.74, 10.471], [4.216, 9.266, 11.231], [0.914, 9.46, 8.822], [7.845, 2.907, 6.346], [2.076, 4.501, 12.355], [2.148, 10.373, 9.399], [8.814, 4.104, 5.825], [8.344, 1.584, 5.51], [6.611, 7.559, 8.142], [1.002, 4.284, 5.429], [5.262, 9.753, 6.501], [1.362, 9.98, 6.309], [8.335, 0.04, 6.033], [10.143, 5.045, 5.924], [7.967, 2.054, 12.029], [5.351, 8.254, 5.877], [8.332, 4.682, 15.975], [9.334, 2.338, 12.907], [2.798, 0.661, 8.136], [1.786, 6.9, 11.353], [8.335, 6.011, 13.411], [1.993, 1.403, 13.27], [9.176, 7.733, 5.722], [5.084, 4.227, 6.663], [10.095, 8.07, 7.018], [2.203, 3.553, 6.255], [0.196, 9.522, 7.374], [6.27, 3.27, 6.095], [4.989, 9.603, 8.088], [3.617, 4.043, 12.759], [9.394, 0.018, 7.288], [8.465, 1.753, 10.476], [4.615, 5.269, 9.327], [2.123, 1.965, 5.95], [2.219, 7.768, 12.637], [7.078, 0.956, 12.794], [5.937, 5.254, 10.244], [6.756, 10.362, 6.372], [8.835, 9.25, 5.104], [3.843, 8.127, 12.351], [4.078, 0.189, 11.982], [10.26, 2.956, 8.745], [2.582, 0.539, 6.537], [6.294, 7.138, 6.595], [3.11, 9.242, 10.054], [7.734, 7.048, 5.914], [4.611, 5.31, 12.76], [8.336, 4.3, 9.821], [7.262, 4.692, 10.954], [7.963, 5.813, 11.862], [2.393, 6.955, 14.018], [1.969, 0.991, 10.585], [10.331, 5.324, 7.526], [3.31, 4.957, 10.193], [0.732, 4.988, 10.023], [8.742, 2.829, 9.284], [4.668, 6.059, 15.729], [3.7, 4.014, 5.847], [5.337, 8.21, 8.93], [7.435, 2.116, 18.116], [2.278, 7.548, 22.217], [5.776, 0.865, 23.745], [0.528, 1.178, 21.918], [5.775, 3.672, 23.683], [2.419, 4.917, 20.016], [9.279, 2.298, 22.212], [5.793, 0.968, 17.466], [7.614, 0.234, 16.441], [2.276, 0.865, 23.74], [4.121, 3.7, 19.589], [8.864, 9.745, 14.046], [5.78, 8.925, 23.691], [5.779, 7.549, 22.222], [3.982, 7.578, 18.072], [9.14, 10.176, 18.909], [4.029, 10.214, 23.316], [0.65, 7.743, 18.229], [0.53, 10.216, 23.314], [9.036, 3.225, 16.281], [4.028, 1.179, 21.925], [9.278, 6.113, 23.742], [5.773, 6.111, 23.745], [7.532, 8.957, 21.74], [2.337, 1.261, 18.228], [0.528, 6.431, 21.923], [9.19, 1.18, 17.412], [5.724, 7.869, 20.141], [2.276, 6.112, 23.738], [4.028, 6.432, 21.922], [2.274, 3.672, 23.678], [7.527, 6.433, 21.93], [9.254, 2.561, 20.139], [4.021, 3.702, 21.728], [0.525, 4.961, 23.307], [3.738, 4.866, 17.828], [0.528, 8.952, 21.737], [0.412, 2.175, 18.191], [0.477, 3.641, 19.606], [4.024, 4.962, 23.309], [5.777, 2.298, 22.216], [8.828, 4.981, 19.369], [5.849, 4.907, 19.216], [7.529, 10.215, 23.321], [5.767, 2.553, 20.215], [2.277, 2.297, 22.209], [7.441, 8.816, 19.557], [2.281, 8.923, 23.686], [9.276, 3.674, 23.681], [0.523, 3.703, 21.724], [2.271, 6.309, 18.64], [5.627, 6.134, 17.63], [0.515, 9.278, 19.533], [3.687, 10.154, 17.654], [7.526, 3.706, 21.73], [7.528, 1.183, 21.931], [9.28, 8.924, 23.694], [1.006, 4.438, 15.035], [2.307, 10.31, 19.825], [7.526, 4.963, 23.314], [7.463, 3.513, 19.635], [4.052, 9.07, 19.519], [9.288, 7.82, 20.033], [9.283, 0.866, 23.742], [9.416, 6.513, 18.338], [2.28, 2.472, 19.935], [2.351, 7.794, 20.083], [0.464, 8.491, 15.536], [5.965, 10.073, 18.935], [4.036, 8.956, 21.735], [7.018, 6.593, 14.116], [9.279, 7.551, 22.222], [7.026, 3.388, 11.891], [3.807, 2.691, 11.853], [2.201, 8.821, 16.614], [1.03, 10.184, 17.663], [5.276, 1.017, 15.518], [6.93, 4.869, 16.701], [1.298, 9.071, 12.721], [2.894, 4.569, 15.918], [0.561, 5.18, 18.329], [2.549, 2.506, 16.419], [6.976, 10.316, 14.454], [2.073, 6.467, 16.513], [2.419, 10.133, 15.206], [10.794, 9.973, 14.221], [4.304, 2.14, 18.246], [3.358, 1.427, 14.93], [3.65, 3.52, 14.32], [10.22, 2.929, 14.574], [0.536, 6.501, 15.018], [10.302, 1.162, 15.511], [7.4, 7.344, 18.106], [5.075, 6.931, 13.97], [8.519, 4.562, 14.322]]}, "run_times": ["melt and quench of 2 cells with the learned potential PET-MAD, 64 runs (167 atoms): 2,352 to 5,204 s each on 4 vCPUs (AMD EPYC, Intel Xeon).", "r²SCAN relaxation, 128 runs (167 atoms): 99 to 1,208 s each on 16 vCPUs (AMD EPYC, Intel Xeon).", "HSE06 single point, 4 runs (167 atoms): 460 to 646 s each on 16 vCPUs (AMD EPYC)."]}